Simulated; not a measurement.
{"formula": "SrFe(AsO4)2", "space_group": "C2/m", "property": "orbital make-up of the electronic states", "method": {"name": "r²SCAN+U (U = 2.5 eV on Fe), with Löwdin's projections of the states", "program": "our DFT code", "known_error": "In our tests on eleven compounds of Cr to Ni, VASP's U, which acts on other orbitals than our DFT code's, gave the d states 1 to 9 points more of the valence edge, in one made the lowest empty state another band's, and moved the d states' centre up by up to 0.4 eV and the anion's p down by up to 0.6 in the five where those were compared, while another choice of orbitals often changes a share by 10 to 60% of itself."}, "notes": ["Our DFT code projects the states on free atoms' orbitals, made orthogonal by Löwdin's method, and our own script averages over energy, so counts and shares are approximate.", "A shell's centre is the mean energy of the middle 80% of its filled states, over all its element's atoms, and its marks are the means around their 10% and 90% points. Its count includes its share of the bonds, so a formally empty shell has one too.", "What a shell has below the lowest energy that is counted, as in the 2s bands of N, O and F, is left out, so its count can be short.", "Energies are from the valence-band top, and states are counted down to −12 eV, or −17 for As 4s. A shell may have gaps between its marks, so its centre is a mean and needn't be a level. Weight in a distant band can pull a mark far out, and the centre too.", "The U lowers the filled states of the shell that it acts on and raises the empty ones, so these figures depend on its size.", "The shares of the highest filled and the lowest empty state are means over any states that are degenerate with them. Those within 0.3 eV can differ, since a flatter band nearby can outweigh that state.", "The rest of the states lies in shells that aren't named, such as most elements' outer s, or in no orbital, as between the atoms. Most metals' empty p shells aren't projected on, so their neighbours' counts and shares take in part of that weight.", "The empty d shell of Sr is projected on for the shares, and not for the counts.", "The d shell of Sr is wide enough to take in part of the neighbours' states, so its weight in the filled states can be too high.", "The remaining notes are on the crystal's structure and ground state.", "In our tests on oxides, the gap in r²SCAN with a U missed measured ones by 0.5 eV on average, and was about as often too wide as too narrow.", "r²SCAN+U can choose the wrong magnetic order, or give one to a crystal that really has none."], "caution": "The crystal's structure or ground state is in some doubt; see the notes after the results.", "structure": {"cell": {"a": 7.859, "b": 5.463, "c": 7.475, "beta": 95.24}, "sites": [["Sr", "2a", 0, 0, 0], ["Fe", "2c", 0, 0, 0.5], ["As", "4i", 0.3756, 0, 0.7147], ["O", "4i", 0.2323, 0, 0.5273], ["O", "4i", 0.3059, 0, 0.917], ["O", "8j", 0.0031, 0.2452, 0.3021]], "relaxed_in": "r²SCAN+U (U = 2.5 eV on Fe)", "starting_structure": "a guess, made by putting other elements into a structure that a learned potential had relaxed, and scaling its cell"}, "values": {"filled_shells": {"Fe 3d": {"electrons_per_atom": 5.6, "centre_eV": -5.69, "lower_mark_eV": -7.4, "upper_mark_eV": -2.0}, "As 4s": {"electrons_per_atom": 0.5, "centre_eV": -8.46, "lower_mark_eV": -9.0, "upper_mark_eV": -5.7}, "As 4p": {"electrons_per_atom": 1.2, "centre_eV": -4.54, "lower_mark_eV": -6.3, "upper_mark_eV": -2.2}, "O 2p": {"electrons_per_atom": 5.0, "centre_eV": -2.37, "lower_mark_eV": -6.1, "upper_mark_eV": -0.5}}, "shares_within_0.3_eV_of_the_valence_band_top_percent": {"O 2p": 90, "Fe 3d": 7, "Sr 4d": 1, "the rest": 2}, "shares_within_0.3_eV_of_the_conduction_band_bottom_percent": {"O 2p": 66, "Fe 3d": 27, "As 4p": 1, "Sr 4d": 1, "the rest": 5}, "shares_of_the_highest_filled_state_percent": {"O 2p": 89, "Fe 3d": 9, "the rest": 2}, "shares_of_the_lowest_empty_state_percent": {"O 2p": 63, "Fe 3d": 28, "As 4p": 2, "Sr 4d": 1, "the rest": 6}}, "ground_state": {"method": "r²SCAN+U", "program": "our DFT code", "energy_above_hull_meV_per_atom": 92, "magnetic_order": "antiferromagnetic"}, "notes_on_the_results": {"notes": ["The remaining notes are on the crystal's structure and ground state.", "The electrons with a U may settle in several states, and this is the lowest that a search found in this cell."]}, "run_times": {"this_property": ["Our DFT code, r²SCAN+U single point with density of states, 2 runs (24 atoms, 112 k-points, 672-point k-mesh for the density of states, spin-polarised): 2.1 to 2.4 min each on 16 vCPUs (AMD EPYC).", "Of these, the runs added for the analysis of the shells (methods run: r²SCAN+U) used 34 vCPU-minutes.", "Of these, the runs added for the analysis of the band edges (methods run: r²SCAN+U) used 38 vCPU-minutes.", "A calculation may also rest on runs that weren't added for it."]}}